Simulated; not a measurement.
{"formula": "Co4Pt", "space_group": "Imma", "property": "Bader charges", "method": {"name": "r²SCAN, with Bader's analysis of the density", "program": "our DFT code", "known_error": "In our tests on over 100 crystals, our DFT code's and VASP's mean charges of an element differed by 0.01 e in the median, and by about 0.3 e at most, in perchlorates, where our DFT code's match a calculation with all the electrons."}, "notes": ["Sites are numbered by element in the order of the structure's list, and are given only where an element's atoms differ by 0.05 e or more.", "A Bader charge is not an oxidation state: in a salt it's usually smaller, and in an alloy it also counts how the atoms share the space.", "Our own script averages the atoms' charges, and gives any maximum of the density on a bond between two like atoms of a non-metal or metalloid to those atoms.", "Electrons between the atoms, as in an electride, count as an atom's unless the density has a maximum there.", "The values leave out spin–orbit coupling.", "The remaining notes are on the crystal's structure and ground state.", "r²SCAN puts the magnetic metals Cr, Fe and Co too low in energy beside many of their compounds, so one that has been made can seem unstable, most of all where that element is among its competing phases.", "r²SCAN can give a metal moments that are too large, or that the real one lacks, and can choose the wrong order."], "structure": {"cell": {"a": 3.917, "b": 5.07, "c": 11.961}, "sites": [["Co", "4a", 0, 0, 0], ["Co", "4e", 0, 0.25, 0.3895], ["Co", "8h", 0, 0.0155, 0.2003], ["Pt", "4e", 0, 0.25, 0.6067]], "relaxed_in": "r²SCAN", "starting_structure": "a calculated one from the Alexandria database"}, "values": {"mean_charges_e": {"Co": 0.24, "Pt": -0.94}, "charges_of_unlike_sites_e": {"Co1": 0.29, "Co2": 0.26, "Co3": 0.2}, "mean_basin_volumes_Å3": {"Co": 10.4, "Pt": 17.6}}, "ground_state": {"method": "r²SCAN", "program": "our DFT code", "energy_above_hull_meV_per_atom": 50, "magnetic_order": "ferromagnetic"}, "run_times": {"this_property": ["Our DFT code, r²SCAN single point with Bader charges (10 atoms, 960 k-points, spin-polarised): 68 s on 16 vCPUs (Intel Xeon)."]}}